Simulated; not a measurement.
{"formula": "PbCe2Si2S8", "space_group": "Cc", "property": "relaxed structure and formation energy", "method": {"name": "r²SCAN", "program": "dft", "known_error": "On compounds other than oxides and halides in our tests, it missed measured formation enthalpies by 0.06 eV per atom and volumes by 1.6% on average. Its competing phases and elements may have used any of our builds. Put on one zero, their energies agreed within 0.13 meV per atom in nine of ten, but about one magnetic run in fifty ended in another state."}, "notes": ["A learned potential took the relaxation's first steps, and DFT finished it. No distortion of lower symmetry was looked for, except any that an order of spins or orbitals brings, so the crystal may be unstable against one.", "The values with spin–orbit coupling rest on a further run, with no atom moved and the spins started along c. All the others leave it out. In our tests on four compounds of Pb, formation energies lay 0.12 eV per atom below measured enthalpies on average without the coupling, and 0.03 below with it.", "The hull is built from a list of measured and predicted phases of these elements, in the same method. Most of those were relaxed by a learned potential and then loosely by DFT, which in a few left the potential's cell as it was.", "Without spin–orbit coupling, which lowers free atoms of Tl, Pb, Bi and Po, the cohesive energy is too high.", "A label such as Ce1 counts that element's sites, in the structure's order.", "The formation energy is relative to fcc Pb, fcc Ce, diamond Si and orthorhombic S₈.", "Our list of phases has no other structure of this formula, so none was compared.", "r²SCAN leaves the 4f electron of trivalent Ce at the Fermi level, which can make an insulator a metal. A partly filled 4f shell has several states in r²SCAN, and a calculation can end in one that is up to 0.1 eV per atom above the lowest.", "r²SCAN can choose the wrong magnetic order, or give one to a crystal that really has none.", "The moment on Ce is the spin alone, without the orbital moment, which opposes the spin and is usually larger."], "caution": "Some of these results are doubtful; see the notes after them.", "structure": {"cell": {"a": 15.552, "b": 9.143, "c": 10.237, "beta": 118.94}, "sites": [["Pb", "4a", 0, 0.0816, 0], ["Ce", "4a", 0.1644, 0.4398, 0.4885], ["Ce", "4a", 0.3197, 0.0969, 0.9928], ["Si", "4a", 0.074, 0.2653, 0.722], ["Si", "4a", 0.2522, 0.2381, 0.263], ["S", "4a", 0.092, 0.0557, 0.8196], ["S", "4a", 0.109, 0.3259, 0.1764], ["S", "4a", 0.2192, 0.3484, 0.7981], ["S", "4a", 0.2508, 0.0187, 0.1949], ["S", "4a", 0.3215, 0.2404, 0.5003], ["S", "4a", 0.327, 0.3677, 0.1768], ["S", "4a", 0.4947, 0.0941, 0.289], ["S", "4a", 0.4981, 0.2365, 0.9844]], "relaxed_in": "r²SCAN", "before_relaxation": {"source": "a guess, made by putting other elements into another crystal's structure, and relaxing or resizing it with learned potentials", "space_group": "Cc", "cell": {"a": 15.707, "b": 9.129, "c": 10.276, "beta": 119}, "sites": [["Pb", "4a", 0, 0.0839, 0], ["Ce", "4a", 0.163, 0.4417, 0.4919], ["Ce", "4a", 0.3188, 0.0979, 0.9974], ["Si", "4a", 0.0733, 0.2619, 0.7253], ["Si", "4a", 0.2529, 0.2398, 0.2683], ["S", "4a", 0.092, 0.0517, 0.8218], ["S", "4a", 0.1108, 0.3276, 0.1808], ["S", "4a", 0.2168, 0.3464, 0.8016], ["S", "4a", 0.2524, 0.0202, 0.2009], ["S", "4a", 0.3209, 0.2426, 0.5043], ["S", "4a", 0.3258, 0.3694, 0.1802], ["S", "4a", 0.4948, 0.0986, 0.2934], ["S", "4a", 0.4973, 0.2383, 0.9887]]}}, "values": {"formation_energy_eV_per_atom": -1.449, "energy_above_hull_meV_per_atom": 0, "cohesive_energy_eV_per_atom": 4.81, "band_gap_eV": 0.96, "gap_is_direct": false, "least_direct_gap_eV": 0.98, "density_g_per_cm3": 4.17, "volume_Å3_per_atom": 24.5, "magnetic_order": "antiferromagnetic", "kind_of_order_is_decided_in_this_method": false, "net_moment_μB_per_formula_unit": 0.0, "formation_energy_with_spin_orbit_eV_per_atom": -1.427, "band_gap_with_spin_orbit_eV": 0.89, "dimensions_of_bonding": 3, "is_polar": true, "nearest_neighbours_Å": {"Si–S": 2.11, "Ce–S": 2.81, "Pb–S": 2.84}, "neighbours": {"Pb": "6 S at 2.84 to 3.22 Å [1 more S at 3.46 Å]", "Ce1 and Ce2": "8 S at 2.81 to 3.26 Å", "Si1 and Si2": "4 S at 2.11 to 2.14 Å [SiS₄ tetrahedron, angles 106 to 114°]", "S1": "1 Si at 2.12 Å, 2 Pb at 2.84 and 3.13 Å and 1 Ce at 3.12 Å", "S2, S6 and S8": "1 Si at 2.12 to 2.13 Å, 1 Pb at 2.86 to 3.16 Å and 2 Ce at 2.91 to 3.26 Å", "S3": "1 Si at 2.14 Å and 3 Ce (1 at 2.95, 1 at 2.98 and 1 at 3.14 Å)", "S4 and S7": "1 Si at 2.11 to 2.12 Å and 2 Ce at 2.81 to 2.94 Å", "S5": "1 Si at 2.13 Å, 2 Ce at 3.00 and 3.08 Å and 1 Pb at 3.22 Å"}, "shortest_distances_of_other_pairs_Å": {"Ce–Si": 3.6, "Pb–Si": 3.74}, "lowest_mixture_of_other_formulas": [{"formula": "Ce4Si3S12", "space_group": "P2_1/c", "share_of_atoms": 0.731, "formation_energy_eV_per_atom": -1.685, "structure_is_by_analogy": true}, {"formula": "Pb2SiS4", "space_group": "P2_1/c", "share_of_atoms": 0.269, "formation_energy_eV_per_atom": -0.755, "structure_is_by_analogy": true}], "energy_above_that_mixture_meV_per_atom": -14}, "measured": ["Measured on Ce2Pb(SiS4)2 (R-3c): density 4.243 g/cm³ (from X-ray cell).", "Measured on Ce2Pb(SiS4)2 (R-3c): density 4.243 g/cm³ (powder, X-ray density)."], "notes_on_the_results": {"notes": ["Through its 6 S, Pb shares edges with 2 Si, and corners with 2 Pb (Pb–S–Pb 126°), 10 Ce and 2 Si. Through its 8 S, Ce1 shares edges with 3 Ce and 4 Si, and corners with 5 Pb and 4 Ce. Through its 8 S, Ce2 shares edges with 1 Ce and 4 Si, and corners with 5 Pb and 6 Ce. Through its 4 S, each Si shares edges with 1 Pb and 4 Ce, and a corner with 1 Pb.", "The Ce₄Si₃S₁₂ in the mixture lies 13 meV per atom below a measured form, which is in space group R3c (COD 4002575).", "The relaxed crystal is itself among the listed phases, one built by analogy with a form of PbNd₂Si₂S₈.", "The magnetic order is undecided, since the lowest states are too close to rank with confidence.", "The least direct gap lies at the zone-boundary point k = (0.5, 0.5, −0.5). Here k is in the reciprocal axes of the conventional cell.", "Beside the open 4f shell of trivalent Ce, the gap in r²SCAN usually opens at the 4f levels, and one of this size was typically a third of HSE06's in our tests."]}, "run_times": {"relaxation_and_ground_state": ["The learned potential PET-MAD, first guess at the structure, which DFT may not use (26 atoms): 17 s on 4 vCPUs (AMD EPYC).", "r²SCAN single point, 10 runs (spin-polarised): from 2.2 min (26 atoms, 24 k-points, light settings) to 17 min (26 atoms, 60 k-points) on 16 vCPUs, summing to 75 min.", "r²SCAN relaxation, with its SCF unconverged (26 atoms, 36 k-points, spin-polarised): 7.9 min on 16 vCPUs (Intel Xeon).", "r²SCAN relaxation (26 atoms, 36 k-points, spin-polarised, 8 steps): 28 min on 16 vCPUs (Intel Xeon).", "r²SCAN single point (26 atoms, 24 k-points, light settings): 49 s on 4 vCPUs (Intel Xeon).", "r²SCAN single point, 7 runs (spin-polarised): from 21 s (26 atoms, 24 k-points, light settings) to 2.4 min (26 atoms, 60 k-points) on 16 vCPUs, summing to 6.2 min.", "r²SCAN single point with band energies, 3 runs (26 atoms, spin-polarised): from 61 s (24 k-points, bands at 20 k-points) to 2.4 min (60 k-points, bands at 126 k-points) on 16 vCPUs (Intel Xeon), summing to 4.7 min.", "r²SCAN+SOC single point with band energies (26 atoms, 24 k-points, bands at 20 k-points): 55 min on 16 vCPUs (Intel Xeon).", "Together these used 47 vCPU-hours."]}}